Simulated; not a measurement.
{"fragment": "Ti(CH3)Cl", "formula": "TiCH3Cl", "face": "C54-TiSi₂(111)", "about": "Part of a network of reactions for the thermal atomic layer deposition of TiSi2 on itself. The slab was cut from the crystal at rev-vdW-DF2's lattice (a = 4.805, b = 8.267, c = 8.541 Å), and is 6.9 Å thick, with its lowest 42% of atoms held and Si outermost. In rev-vdW-DF2 it had the lowest surface energy of 26 endings of 9 low-index faces that aren't polar, each in its smallest cell, at chemical potentials midway between those of the film's equilibria with its two neighbouring solids. In rev-vdW-DF2's tests of this slab with Cl, CO and an adatom, a finer k-mesh than the energies' moved an energy of adsorption by up to 0.01 eV (1.1%), a wider cell (where the site was the same) by 0.006 eV (0.5%), and more held layers by 0.04 eV (3.5%), where the percentages are of those energies' mean size. The film is taken to be this form of the crystal, though it may grow in another, or be amorphous.", "method": "Plane-wave PAW DFT. rev-vdW-DF2 made the structures and vibrations, from starts that learned potentials proposed, and r²SCAN+rVV10, optB88-vdW and RPBE are single points on those structures. optB88-vdW is close kin to rev-vdW-DF2, so their agreement shows little, and RPBE has no dispersion, so it binds large fragments too weakly. A star marks what is adsorbed. Each fragment is alone in its cell on a clean face, where a film that grows is crowded and rough. Energies are electronic, with no zero-point energy unless they say so. The slab is Ti24Si48, with its lowest 30 atoms held, in a cell of 1.36 nm² by 22.5 Å, with a dipole correction. Its k-mesh is 2×2 shifted for structures and 3×3 for energies, which are extrapolated from a Gaussian smearing of 0.2 eV. Each energy had a search for lower electronic states. rev-vdW-DF2's also tested for a magnet, and the other methods have spin only where it found one. Free molecules and solids were relaxed in rev-vdW-DF2 too, in cells and meshes of their own, and each method has one cutoff for them and the slab. Atoms count as bonded within 1.22 times the sum of their covalent radii plus 0.1 Å, and hollows of different stacking aren't told apart. Wavenumbers are with the slab held still, so by the reduced mass the stretch of a bond to one of its atoms is too low, by up to about half where that atom is much the lighter.", "search": "The learned potential PET-MAD relaxed 112 starts, which were made by docking it at random sites. It then tried 64 changes to the lowest. Another learned potential relaxed 144 more starts. DFT relaxed 5 of the proposed structures.", "known_errors": ["Against 9 binding energies of H, O and small molecules on Ru, Rh and Ir, derived from measurements, the mean absolute error was 0.33 eV (29% of the mean size) in rev-vdW-DF2, 0.49 (43%) in r²SCAN+rVV10, 0.33 (29%) in optB88-vdW and 0.29 (25%) in RPBE. In rev-vdW-DF2, all of them were too strong. RPBE's error is mostly that of NH₃ and two alkanes, which it binds too weakly or not at all. In rev-vdW-DF2, 7 differences between them of over 0.2 eV (0.61 on average) were 25% off, and 100% had the right sign. So rev-vdW-DF2 missed our pass mark (0.2 eV and 25%, with differences under 50% off and 85% right in sign). Trends between faces are barely tested. No measured case had a halogen, a precursor or a large ligand, or was on Mo or a compound.", "In all 26 whole reactions that were checked against tabulated enthalpies (of metal halides, carbonyls and RuO₄), all four methods put the way from the gaseous precursor to the film too far uphill, by a mean 1.6 to 1.9 eV a molecule (47% to 57% of the mean size). Their spread doesn't show this error, and how it's shared among the steps is unknown.", "A random 75 early fragments were searched again, about three times as hard and from another seed. In rev-vdW-DF2 that found a state over 0.1 eV lower (3% of a mean formation energy) in 6 of them, by at most 0.8 eV. The larger ones among them had had about 50 to 65 starts on PET-MAD, where later ones have 112."], "first_starts_that_became_something_else_on_PET-MAD": {"TiCl* + CH3*": 10}, "formation_energy_eV": {"reaction": "Ti(solid) + CH4(g) + HCl(g) → Ti(CH3)Cl* + H2(g)", "rev-vdW-DF2": -1.69, "r²SCAN+rVV10": -1.83, "optB88-vdW": -1.81, "RPBE": -1.08, "range": "0.75 eV, 47% of their mean size (0.14 eV without RPBE)", "signs": "agree"}, "in_rev-vdW-DF2": {"bonded": "Ti to 4 Si and 1 Ti; C to 1 Si", "bonds_to_the_slab_Å": {"Ti1–Si(s)": [2.57, 2.65, 2.69, 2.7], "Ti1–Ti(s)": [2.76], "C2–Si(s)": [2.02]}, "own_bonds_Å": {"Ti1–C2": 2.43, "C2–H3": 1.11, "C2–H4": 1.1, "C2–H5": 1.1, "Ti1–Cl6": 2.25}, "bader_charge_e": 0.12, "bader_charges_e": {"Ti1": 1.33, "C2": -0.71, "H3": 0.01, "H4": 0.06, "H5": 0.03, "Cl6": -0.6}, "work_function_eV": {"clean": 4.68, "with_it": 4.82}, "d_band_centre_of_the_bonded_atoms_when_clean_eV": 1.04, "largest_move_of_a_slab_atom_Å": 0.49, "wavenumbers_cm-1": "44 67 117 144 167 178 189 254 393 419 617 713 1211 1361 1409 2857 2967 3013", "poses_and_their_eV_above_it_on_the_structures_mesh": [["Ti to 4 Si and 1 Ti; C to 1 Si", 0.0], ["Ti to 4 Si and 2 Ti; C to 1 Si", 0.06], ["Ti to 4 Si and 2 Ti; C to 1 Ti", 0.25]], "structure_Å": "Ti1 0.00 0.00 0.89; C2 1.51 1.66 1.83; H3 0.50 1.72 2.29; H4 1.93 2.65 2.05; H5 2.13 0.92 2.37; Cl6 -0.64 -0.77 2.91; Ti(s) 0.09 0.20 -1.85; Si(s) -0.98 -2.04 -0.58; Si(s) 1.75 1.68 -0.18; Si(s) 1.34 -2.18 0.04; Si(s) -1.78 1.64 0.06"}, "run_times": ["a search for a fragment's poses with the learned potential PET-MAD (78 atoms): 565 s on 16 vCPUs (AMD EPYC).", "relaxations with a learned potential, and not DFT (78 atoms): 9 s on one shared H100.", "rev-vdW-DF2 relaxation of a slab, 6 runs (72 to 78 atoms): 25 to 158 s each on 16 vCPUs (AMD EPYC).", "rev-vdW-DF2 single point on a slab, with a search for lower electronic states, 4 runs (72 to 78 atoms): 15 to 279 s each on 16 vCPUs (AMD EPYC).", "r²SCAN+rVV10 single point on a slab, with a search for lower electronic states, 2 runs (72 to 78 atoms): 68 to 157 s each on 16 vCPUs (AMD EPYC).", "optB88-vdW single point on a slab, with a search for lower electronic states, 2 runs (72 to 78 atoms): 23 to 56 s each on 16 vCPUs (AMD EPYC).", "RPBE single point on a slab, with a search for lower electronic states, 2 runs (72 to 78 atoms): 31 to 45 s each on 16 vCPUs (AMD EPYC).", "rev-vdW-DF2 force constants of an adsorbate by finite differences in the DFT code (78 atoms): 551 s on 16 vCPUs (AMD EPYC)."]}